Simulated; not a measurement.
{"formula": "Cu2NpCl6", "space_group": "P2_1/c", "property": "relaxed structure and formation energy", "method": {"name": "r²SCAN+U+rVV10 (U = 3 eV on Cu)", "program": "dft", "known_error": "On oxides, oxysalts and halides of mono- and divalent Cu in our tests, each left out of the fit of its elements' energies, it missed measured formation enthalpies by 0.02 eV per atom on average."}, "notes": ["A learned potential took the relaxation's first steps, and DFT finished it. No distortion of lower symmetry was looked for, except any that an order of spins or orbitals brings, so the crystal may be unstable against one.", "The values with spin–orbit coupling rest on a further run, with no atom moved and the spins started along c. All the others leave it out. With Pa to Cm we haven't tested the coupling's effect on the formation energy against measurement, and it can differ much between functionals and between programs.", "The hull is built from a list of measured and predicted phases of these elements, in the same method. Most of those were relaxed by a learned potential and then loosely by DFT, which in a few left the potential's cell as it was.", "The energies of the metals with a U, and of O₂, F₂ and Cl₂, each have a shift that is fitted to measured formation enthalpies.", "A label such as Cl1 counts that element's sites, in the structure's order.", "The formation energy is relative to Cu's fitted energy, α-Np and Cl₂'s fitted energy.", "A partly filled 5f shell has several states in r²SCAN, and a calculation can end in one that is up to 0.1 eV per atom above the lowest, with another gap and another ranking of the magnetic orders.", "The moments on neptunium are the spins alone, without the orbital moment, which opposes the spin and is usually as large or larger. The real moments on neptunium, and their order, may be quite different, or they may vanish.", "Neptunium has no stable isotope, so this crystal is radioactive.", "r²SCAN+U+rVV10 can choose the wrong magnetic order, or give one to a crystal that really has none."], "caution": "Some of these results are doubtful; see the notes after them.", "structure": {"cell": {"a": 6.169, "b": 6.278, "c": 12.545, "beta": 117.01}, "sites": [["Cu", "4e", 0.4357, 0.1635, 0.8415], ["Np", "2a", 0, 0, 0], ["Cl", "4e", 0.0574, 0.1775, 0.8264], ["Cl", "4e", 0.2579, 0.6717, 0.0002], ["Cl", "4e", 0.4115, 0.1745, 0.1633]], "relaxed_in": "r²SCAN+U+rVV10 (U = 3 eV on Cu)", "before_relaxation": {"source": "a calculated one from the Alexandria database", "space_group": "P2_1/c", "cell": {"a": 6.405, "b": 6.914, "c": 13.472, "beta": 116.37}, "sites": [["Cu", "4e", 0.4618, 0.0962, 0.9], ["Np", "2a", 0, 0, 0], ["Cl", "4e", 0.086, 0.1571, 0.8405], ["Cl", "4e", 0.2511, 0.6965, 0.002], ["Cl", "4e", 0.3888, 0.1578, 0.1505]]}}, "values": {"formation_energy_eV_per_atom": -1.501, "energy_above_hull_meV_per_atom": 0, "band_gap_eV": 1.39, "gap_is_direct": true, "least_direct_gap_eV": 1.39, "density_g_per_cm3": 4.43, "volume_Å3_per_atom": 24.05, "magnetic_order": "ferromagnetic", "kind_of_order_is_decided_in_this_method": false, "net_moment_μB_per_formula_unit": 3.0, "formation_energy_with_spin_orbit_eV_per_atom": -1.496, "band_gap_with_spin_orbit_eV": 1.3, "dimensions_of_bonding": 3, "is_polar": false, "nearest_neighbours_Å": {"Cu–Cl": 2.26, "Np–Cl": 2.6}, "neighbours": {"Cu": "4 Cl at 2.26 to 2.40 Å and 1 Np at 3.29 Å [CuCl₄ tetrahedron, angles 103 to 118°]", "Np": "6 Cl (2 at 2.60, 2 at 2.61 and 2 at 2.67 Å) and 2 Cu at 3.29 Å [NpCl₆ octahedron]", "Cl1": "1 Cu at 2.26 Å and 1 Np at 2.61 Å", "Cl2": "1 Cu at 2.28 Å and 1 Np at 2.60 Å", "Cl3": "2 Cu at 2.33 and 2.40 Å (124° apart) and 1 Np at 2.67 Å"}, "lowest_mixture_of_other_formulas": [{"formula": "NpCl3", "space_group": "P6_3/m", "share_of_atoms": 0.444, "formation_energy_eV_per_atom": -2.449, "structure_is_from": "the Materials Project"}, {"formula": "CuCl2", "space_group": "C2/m", "share_of_atoms": 0.333, "formation_energy_eV_per_atom": -0.754, "structure_is_from": "the Materials Project"}, {"formula": "CuCl", "space_group": "F-43m", "share_of_atoms": 0.222, "formation_energy_eV_per_atom": -0.718, "structure_is_from": "the Materials Project"}], "energy_above_that_mixture_meV_per_atom": -2}, "notes_on_the_results": {"notes": ["Another state ties with parallel spins, which are shown by convention.", "The lowest orders that were compared lie within 1 meV per magnetic atom of each other, so in this method the crystal would order only below about 10 K, if at all, unless other pairs of spins couple more strongly.", "The crystal's relaxation moved far from the starting structure.", "Through its 4 Cl, Cu shares an edge with 1 Np, and corners with 2 Cu (Cu–Cl–Cu 124°) and 2 Np. Through its 6 Cl, Np shares edges with 2 Cu, and corners with 4 Cu.", "The crystal's strongest bonds, judged by their lengths, formed chains before its relaxation, and now form a three-dimensional network. A bond that joins them, Cu–Cl, has shortened from 3.61 to 2.40 Å.", "The magnetic order is undecided, since the lowest states are too close to rank with confidence.", "The gap depends on the order: in r²SCAN+U+rVV10 and on the same k-points, another state, with opposed spins and no net moment, has a gap that is 0.15 eV wider.", "Occupations of the d shells' natural orbitals, out of 1 for each spin, with U = 3 eV on Cu: Cu, 1.00, 0.99 × 3, 0.97 in both spins.", "The band gap is direct, at the zone-boundary point k = (0.5, 0, 0). Both edges of the gap belong to the majority spin. r²SCAN puts the filled 5f levels of neptunium too high and the empty ones too low, so the real gap may be much wider than r²SCAN's, as it was by 1.5 to 2 eV in our tests of three dioxides. Here k is in the reciprocal axes of the conventional cell."]}, "run_times": {"relaxation_and_ground_state": ["The learned potential PET-OMat, first guess at the structure, which DFT may not use (18 atoms): 8 s on 4 vCPUs (AMD EPYC).", "r²SCAN+U+rVV10 single point, 21 runs (spin-polarised): from 33 s (18 atoms, 24 k-points, light settings) to 4.5 min (36 atoms, 48 k-points) on 16 vCPUs, summing to 31 min.", "r²SCAN+U+rVV10 single point, 3 runs (18 atoms, light settings): from 77 s (18 k-points) to 2.1 min (18 k-points, spin-polarised) on 4 vCPUs (Intel Xeon), summing to 5.2 min.", "r²SCAN+U+rVV10 relaxation, 2 runs (18 atoms, spin-polarised): 1.9 min (24 k-points, 2 steps) and 6.6 min (18 k-points, 17 steps) on 16 vCPUs (Intel Xeon).", "r²SCAN+U+rVV10 single point with band energies, 3 runs (18 atoms, spin-polarised): from 56 s (18 k-points, bands at 17 k-points) to 3.1 min (96 k-points, bands at 73 k-points) on 16 vCPUs, summing to 5.7 min.", "r²SCAN+U+rVV10+SOC single point with band energies (18 atoms, 18 k-points, bands at 17 k-points): 2.6 min on 16 vCPUs (AMD EPYC).", "Together these used 13 vCPU-hours."]}}